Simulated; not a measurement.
{"formula": "Hf3Co2NiGa3", "space_group": "P-62m", "property": "plasma frequency and Fermi velocity", "method": {"name": "r²SCAN", "program": "The DFT code and BoltzTraP2 26.3.1", "known_error": "In our tests on 28 metals, its plasma frequencies missed the measured ones by 13% in the median and were mostly too high, most of all in the magnets Fe and FeSn, at 1.7 and 2.6 times the measured."}, "notes": ["BoltzTraP2 interpolated the bands from 198 irreducible k-points. The sums over the Fermi surface are at 300 K, without spin–orbit coupling. The plasma frequency is Drude's, unscreened. All electrons are taken to have one mean free path λ, which isn't calculated. Correlations that make electrons heavier are left out.", "These are the figures of the magnetic order that is given, and can change much with that order.", "The remaining notes are on the crystal's structure and ground state.", "r²SCAN can give a metal moments that are too large, or that the real one lacks, and can choose the wrong order."], "values": {"plasma_frequency_eV": 2.75, "rms_fermi_velocity_1e5_m_per_s": 2.9, "resistivity_times_mean_free_path_1e-16_ohm_m2": 21.7, "lowest_plasma_frequency_eV": 1.81, "highest_plasma_frequency_eV": 4.02, "resistivity_times_mean_free_path_along_best_axis_1e-16_ohm_m2": 11.9, "resistivity_times_mean_free_path_along_worst_axis_1e-16_ohm_m2": 36.7}, "structure": {"cell": {"a": 6.939, "c": 3.248}, "sites": [["Hf", "3f", 0.4014, 0, 0], ["Co", "2d", "1/3", "2/3", 0.5], ["Ni", "1a", 0, 0, 0], ["Ga", "3g", 0.736, 0, 0.5]], "relaxed_in": "r²SCAN", "starting_structure": "a calculated one from the Open Quantum Materials Database"}, "ground_state": {"method": "r²SCAN", "program": "dft", "energy_above_hull_meV_per_atom": 0, "magnetic_order": "antiferromagnetic"}, "notes_on_the_results": {"notes": ["The plasma frequency is 1.81 eV in the ab plane and 4.02 along c, with a root mean square of 2.75. On their own k-mesh, these sums have 0.52 states per eV and atom at the Fermi level.", "The resistivity times λ is 36.7 × 10⁻¹⁶ Ω m² in the ab plane and 11.9 along c, with a harmonic mean of 21.7."]}, "run_times": {"this_property": ["r²SCAN single point with band energies, 3 runs (9 atoms, 735 k-points, spin-polarised): from 24 s (bands at 72 k-points) to 41 s (bands at 320 k-points) on 16 vCPUs (AMD EPYC), summing to 1.7 min.", "BoltzTraP2, band interpolation and Boltzmann transport, 2 runs (9 atoms, 8 bands): 4 s (72 irreducible k-points) and 4 s (198 irreducible k-points) on 4 vCPUs (AMD EPYC).", "Together these used 28 vCPU-minutes."]}}